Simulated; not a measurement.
{"series": "F in place of O at the interface, for monoclinic ZrO₂ between electrodes, by the electrode", "what_changes": "the electrode", "about": "These values are gathered from the members' own records, and the series may have further members that aren't given here. A pair of members is compared in the methods that have both. The methods disagree on it if two put it in opposite orders, each by more than any stated margin, and it's otherwise too close to tell if one is within that margin. Signs are counted likewise. A percentage is null where the mean size is within the margin. Agreement between methods doesn't show that they're right.", "quantities": [{"quantity": "the formation energy at the electrode's Fermi level, with atoms from their elements, in eV", "methods_and_checks": ["Plane-wave PAW DFT, with waves that fade out about a cutoff of 510 eV and end at 561, a shifted 2×2×1 k-mesh and 0.2 eV of Gaussian smearing, extrapolated to none. The meta-GGA r²SCAN relaxed all the atoms, and so did the screened hybrid HSE06 for a defect that was put over 3.5 Å into the oxide. The other values, with the meta-GGA LAK's and the GGA PBEsol's, are single points on r²SCAN's structures. Each functional's last run had a search for lower electronic states, and a free spin unless a note says otherwise. A hybrid gives the oxide the widest gap of these, and is the least suited to the metal. Against 10 measured barriers for electrons, in stacks with stoichiometric interfaces, HSE06 was 1.34 eV off on average (42% of their size), mostly too low. That failed our check, as it did no better between like cases than predicting no change. Against 8 measured barriers for electrons, in stacks with oxidised interfaces, HSE06 was 0.80 eV off on average (25% of their size), mostly too low. That failed our check, as it did no better between like cases than predicting no change. A defect's shift of the barrier had the measured sign in 9 of 9 cases in HSE06, as a median over sites, though 7 of those medians were under 0.1 eV. No formation energy or size of a shift was checked. The members also differ in their sites' own bonding. Each stack has its own density, of 6 to 11 × 10¹³ defects per cm², and no energy is corrected to a lone defect."], "members": [{"member": "TiN(001) with 5.5 more O per nm², on the oxide's (010) face, 2.0 Å from the electrode's outer plane at interface 1, where O124 had two Zr and one Ti", "note": "The barrier's shift is this form's, and not the defect's in general. In r²SCAN another form is 0.03 eV higher, and at this cell's density shifts it by +0.18 eV instead of −0.11.", "HSE06": -0.8, "LAK": -0.87, "r²SCAN": -0.83, "PBEsol": -0.8}, {"member": "TiN(001), on the oxide's (010) face, 2.0 Å from the electrode's outer plane at interface 1, where O124 had two Zr and one Ti", "note": "In LAK, r²SCAN and PBEsol the oxide's inner atoms hold a little charge at the Fermi level, in the tails of the electrode's states or in states of their own. The electrode has drawn O outwards, so that the oxide's outer layers are rebuilt and have O vacancies of their own. This stack's scavenging energies on an inner site of N are for the electrode's middle plane. ", "HSE06": 0.61, "LAK": 0.57, "r²SCAN": 0.56, "PBEsol": 0.52}], "agreement": {"margin": 0.05, "all methods": {"on_each_member's_sign": {"agree": 2, "disagree": 0}, "on_each_pair's_order": {"agree": 1, "disagree": 0}}, "LAK against HSE06": {"on_each_member's_sign": {"agree": 2, "disagree": 0}, "on_each_pair's_order": {"agree": 1, "disagree": 0}, "mean_difference": -0.055, "mean_absolute_difference_as_percent_of_the_mean_size": 7.8, "mean_absolute_difference_in_changes_between_members_as_percent_of_their_mean_size": 2.1}, "r²SCAN against HSE06": {"on_each_member's_sign": {"agree": 2, "disagree": 0}, "on_each_pair's_order": {"agree": 1, "disagree": 0}, "mean_difference": -0.04, "mean_absolute_difference_as_percent_of_the_mean_size": 5.7, "mean_absolute_difference_in_changes_between_members_as_percent_of_their_mean_size": 1.4}, "PBEsol against HSE06": {"on_each_member's_sign": {"agree": 2, "disagree": 0}, "on_each_pair's_order": {"agree": 1, "disagree": 0}, "mean_difference": -0.045, "mean_absolute_difference_as_percent_of_the_mean_size": 6.4, "mean_absolute_difference_in_changes_between_members_as_percent_of_their_mean_size": 6.4}}}, {"quantity": "the shift of the electron barrier at the nearer interface, scaled in proportion to 10¹⁴ defects per cm², in eV", "methods_and_checks": ["Plane-wave PAW DFT, with waves that fade out about a cutoff of 510 eV and end at 561, a shifted 2×2×1 k-mesh and 0.2 eV of Gaussian smearing, extrapolated to none. The meta-GGA r²SCAN relaxed all the atoms, and so did the screened hybrid HSE06 for a defect that was put over 3.5 Å into the oxide. The other values, with the meta-GGA LAK's and the GGA PBEsol's, are single points on r²SCAN's structures. Each functional's last run had a search for lower electronic states, and a free spin unless a note says otherwise. A hybrid gives the oxide the widest gap of these, and is the least suited to the metal. Against 10 measured barriers for electrons, in stacks with stoichiometric interfaces, HSE06 was 1.34 eV off on average (42% of their size), mostly too low. That failed our check, as it did no better between like cases than predicting no change. Against 8 measured barriers for electrons, in stacks with oxidised interfaces, HSE06 was 0.80 eV off on average (25% of their size), mostly too low. That failed our check, as it did no better between like cases than predicting no change. A defect's shift of the barrier had the measured sign in 9 of 9 cases in HSE06, as a median over sites, though 7 of those medians were under 0.1 eV. No formation energy or size of a shift was checked. The members also differ in their sites' own bonding. Each stack has its own density, of 6 to 11 × 10¹³ defects per cm², and no energy is corrected to a lone defect."], "members": [{"member": "TiN(001) with 5.5 more O per nm², on the oxide's (010) face, 2.0 Å from the electrode's outer plane at interface 1, where O124 had two Zr and one Ti", "note": "The barrier's shift is this form's, and not the defect's in general. In r²SCAN another form is 0.03 eV higher, and at this cell's density shifts it by +0.18 eV instead of −0.11.", "HSE06": -0.12, "LAK": -0.12, "r²SCAN": -0.12, "PBEsol": -0.11}, {"member": "TiN(001), on the oxide's (010) face, 2.0 Å from the electrode's outer plane at interface 1, where O124 had two Zr and one Ti", "note": "In LAK, r²SCAN and PBEsol the oxide's inner atoms hold a little charge at the Fermi level, in the tails of the electrode's states or in states of their own. The electrode has drawn O outwards, so that the oxide's outer layers are rebuilt and have O vacancies of their own. This stack's scavenging energies on an inner site of N are for the electrode's middle plane. ", "HSE06": -0.14, "LAK": -0.1, "r²SCAN": -0.1, "PBEsol": -0.08}], "agreement": {"margin": 0.02, "all methods": {"on_each_member's_sign": {"agree": 2, "disagree": 0}, "on_each_pair's_order": {"agree": 0, "disagree": 0, "too_close_to_tell": 1}}, "LAK against HSE06": {"on_each_member's_sign": {"agree": 2, "disagree": 0}, "on_each_pair's_order": {"agree": 0, "disagree": 0, "too_close_to_tell": 1}, "mean_difference": 0.02, "mean_absolute_difference_as_percent_of_the_mean_size": 15.4, "mean_absolute_difference_in_changes_between_members_as_percent_of_their_mean_size": 200.0}, "r²SCAN against HSE06": {"on_each_member's_sign": {"agree": 2, "disagree": 0}, "on_each_pair's_order": {"agree": 0, "disagree": 0, "too_close_to_tell": 1}, "mean_difference": 0.02, "mean_absolute_difference_as_percent_of_the_mean_size": 15.4, "mean_absolute_difference_in_changes_between_members_as_percent_of_their_mean_size": 200.0}, "PBEsol against HSE06": {"on_each_member's_sign": {"agree": 2, "disagree": 0}, "on_each_pair's_order": {"agree": 0, "disagree": 0, "too_close_to_tell": 1}, "mean_difference": 0.035, "mean_absolute_difference_as_percent_of_the_mean_size": 26.9, "mean_absolute_difference_in_changes_between_members_as_percent_of_their_mean_size": 250.0}}}]}